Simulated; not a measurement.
{"formula": "Na3PaNp2N6", "space_group": "C2/m", "property": "orbital make-up of the electronic states", "method": {"name": "r²SCAN, with Löwdin's projections of the states", "program": "our DFT code", "known_error": "In our tests on 61 crystals, our DFT code and VASP agreed within 0.05 eV on a centre and 1 point on a share nine times in ten, but another choice of orbitals often changes a share by 10 to 60% of itself, and typically moves a centre by 0.1 eV, or by 0.3 for an early metal's d and 0.7 for a metal's p."}, "notes": ["Our DFT code projects the states on free atoms' orbitals, made orthogonal by Löwdin's method, and our own script averages over energy, so counts and shares are approximate.", "A shell's centre is the mean energy of the middle 80% of its filled states, over all its element's atoms, and its marks are the means around their 10% and 90% points. Its count includes its share of the bonds, so a formally empty shell has one too.", "What a shell has below the lowest energy that is counted, as in the 2s bands of N, O and F, is left out, so its count can be short.", "Energies are from the valence-band top, and states are counted down to −12 eV. A shell may have gaps between its marks, so its centre is a mean and needn't be a level. Weight in a distant band can pull a mark far out, and the centre too.", "In reality the 5f states of Pa and Np are much changed by spin–orbit coupling and by correlation, which are left out, so their figures are only a rough guide.", "The shares of the highest filled and the lowest empty state are means over any states that are degenerate with them. Those within 0.3 eV can differ, since a flatter band nearby can outweigh that state.", "The rest of the states lies in shells that aren't named, such as most elements' outer s, or in no orbital, as between the atoms. Most metals' empty p shells aren't projected on, so their neighbours' counts and shares take in part of that weight.", "The d shells of Pa and Np are wide enough to take in part of the neighbours' states, so their weight in the filled states can be too high.", "The remaining notes are on the crystal's structure and ground state.", "Few compounds of Pa have been made, so a missing competing phase is likelier than usual.", "A partly filled 5f shell has several states in r²SCAN, and a calculation can end in one that is up to 0.1 eV per atom above the lowest, with another gap and another ranking of the magnetic orders.", "The ground state's moments on neptunium are the spins alone, without the orbital moments that spin–orbit coupling brings. The real moments on neptunium, and their order, may be quite different, or they may vanish.", "r²SCAN puts the filled 5f levels of neptunium too high and the empty ones too low, so the real gap may be much wider than r²SCAN's.", "With spin–orbit coupling a gap in r²SCAN is usually too narrow, so it needn't be nearer the real one than the gap without.", "r²SCAN can choose the wrong magnetic order, or give one to a crystal that really has none."], "caution": "The crystal's structure or ground state is in some doubt; see the notes after the results.", "structure": {"cell": {"a": 14.554, "b": 3.627, "c": 7.111, "beta": 102.93}, "sites": [["Na", "2a", 0, 0, 0], ["Na", "4i", 0.3291, 0, 0.663], ["Pa", "2c", 0, 0, 0.5], ["Np", "4i", 0.3314, 0, 0.1674], ["N", "4i", 0.1491, 0, 0.6094], ["N", "4i", 0.1891, 0, 0.0667], ["N", "4i", 0.4777, 0, 0.2718]], "relaxed_in": "r²SCAN", "starting_structure": "a calculated one from the Alexandria database"}, "values": {"filled_shells": {"Pa 6d": {"electrons_per_atom": 1.9, "centre_eV": -3.43, "lower_mark_eV": -5.4, "upper_mark_eV": -2.0}, "Pa 5f": {"electrons_per_atom": 1.6, "centre_eV": -2.08, "lower_mark_eV": -4.7, "upper_mark_eV": -0.9}, "Np 6d": {"electrons_per_atom": 1.8, "centre_eV": -3.39, "lower_mark_eV": -5.8, "upper_mark_eV": -2.0}, "Np 5f": {"electrons_per_atom": 3.8, "centre_eV": -1.22, "lower_mark_eV": -3.0, "upper_mark_eV": -0.1}, "N 2p": {"electrons_per_atom": 3.8, "centre_eV": -2.75, "lower_mark_eV": -4.1, "upper_mark_eV": -1.5}}, "shares_within_0.3_eV_of_the_valence_band_top_percent": {"Np 5f": 86, "N 2p": 9, "Pa 5f": 2, "Pa 6d": 1, "Np 6d": 1, "the rest": 2}, "shares_within_0.3_eV_of_the_conduction_band_bottom_percent": {"Np 5f": 81, "Pa 5f": 6, "N 2p": 5, "Np 6d": 3, "Pa 6d": 2, "the rest": 3}, "shares_of_the_highest_filled_state_percent": {"Np 5f": 72, "N 2p": 19, "Pa 5f": 5, "Np 6d": 1, "the rest": 2}, "shares_of_the_lowest_empty_state_percent": {"Np 5f": 60, "Pa 5f": 17, "N 2p": 9, "Np 6d": 1, "the rest": 14}, "other_spins_edge_below_the_valence_band_top_eV": 0.39, "other_spins_edge_above_the_conduction_band_bottom_eV": 0.49, "top_and_bottom_have_opposite_spins": false}, "ground_state": {"method": "r²SCAN", "program": "our DFT code", "energy_above_hull_meV_per_atom": null, "magnetic_order": "ferromagnetic", "kind_of_order_is_decided_in_this_method": false}, "notes_on_the_results": {"notes": ["The remaining notes are on the crystal's structure and ground state.", "The magnetic order is undecided, since the lowest states are too close to rank with confidence.", "The gap depends on the order: in r²SCAN and on the same k-points, another state, with opposed spins and no net moment, has a gap that is 0.12 eV wider.", "A run with spin–orbit coupling can settle in several states, so it was started both afresh and from the saved density of a run without the coupling. The start from the density gives the values with the coupling, since it ended 62 meV per Np atom below the fresh start, which had a gap of 0.39 eV. These starts can't rule out a still lower state. Each run that read the density was on our DFT code, and its time includes a repeat of the run that saved it."]}, "run_times": {"this_property": ["Our DFT code, r²SCAN single point with density of states (12 atoms, 320 k-points, 2,048-point k-mesh for the density of states, spin-polarised): 2.6 min on 16 vCPUs (Intel Xeon)."]}}